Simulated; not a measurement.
{"formula": "TaCoRh2", "space_group": "P4/mmm", "property": "Bader charges", "method": {"name": "r²SCAN, with Bader's analysis of the density", "program": "our DFT code", "known_error": "In our tests on over 100 crystals, our DFT code's and VASP's mean charges of an element differed by 0.01 e in the median, and by about 0.3 e at most, in perchlorates, where our DFT code's match a calculation with all the electrons."}, "notes": ["A Bader charge is not an oxidation state: in a salt it's usually smaller, and in an alloy it also counts how the atoms share the space.", "Our own script averages the atoms' charges, and gives any maximum of the density on a bond between two like atoms of a non-metal or metalloid to those atoms.", "Electrons between the atoms, as in an electride, count as an atom's unless the density has a maximum there.", "The values leave out spin–orbit coupling.", "The remaining notes are on the crystal's structure and ground state.", "r²SCAN puts the magnetic metals Cr, Fe and Co too low in energy beside many of their compounds, so one that has been made can seem unstable, most of all where that element is among its competing phases.", "r²SCAN can give a metal moments that are too large, or that the real one lacks, and can choose the wrong order."], "values": {"mean_charges_e": {"Ta": 1.49, "Co": 0.03, "Rh": -0.76}, "mean_basin_volumes_Å3": {"Ta": 12.4, "Co": 11.4, "Rh": 15.9}}, "structure": {"cell": {"a": 3.866, "c": 3.713}, "sites": [["Ta", "1a", 0, 0, 0], ["Co", "1c", 0.5, 0.5, 0], ["Rh", "2e", 0, 0.5, 0.5]], "relaxed_in": "r²SCAN", "starting_structure": "a calculated one from the Alexandria database"}, "ground_state": {"method": "r²SCAN", "program": "our DFT code", "energy_above_hull_meV_per_atom": 12, "magnetic_order": "ferromagnetic"}, "run_times": {"this_property": ["Our DFT code, r²SCAN single point with Bader charges (4 atoms, 3,744 k-points, spin-polarised): 92 s on 4 vCPUs (AMD EPYC)."]}}